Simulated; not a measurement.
{"formula": "C4H14Br2N2NiO6", "space_group": "P2_1/c", "property": "relaxed structure and formation energy", "method": {"name": "r²SCAN+U+rVV10 (U = 2.4 eV on Ni)", "program": "dft", "known_error": "On molecular and organic crystals with hydrogen in our tests, none with a Hubbard U, it put 14 formation energies 0.1 eV per atom below their measured enthalpies, and made volumes 5% too small, on average. Its competing phases and elements may have used any of our builds. Put on one zero, their energies agreed within 0.13 meV per atom in nine of ten, but about one magnetic run in fifty ended in another state."}, "notes": ["The hull is built from a list of measured and predicted phases of these elements, in the same method. Most of those were relaxed by a learned potential and then loosely by DFT, which in a few left the potential's cell as it was.", "The energies of the metals with a U, and of O₂, F₂ and Cl₂, each have a shift that is fitted to measured formation enthalpies.", "The formation energy leaves out zero-point energy, which matters with so much hydrogen, and in our tests those of compounds rich in N–H bonds lay 0.06 to 0.19 eV per atom below their measured enthalpies.", "An organic compound can lie far above the hull and still keep, since its bonds change only over high barriers.", "The groups are judged by their atoms' distances, and leave out bonds to metals.", "A label such as H1 counts that element's sites, in the structure's order.", "Our list of phases has no other structure of this formula, so none was compared.", "In our tests on oxides of divalent Mn or Ni, the gap in r²SCAN with a U was mostly too narrow, by up to 1.8 eV.", "r²SCAN+U+rVV10 can choose the wrong magnetic order, or give one to a crystal that really has none."], "caution": "Some of these results are doubtful; see the notes after them.", "structure": {"cell": {"a": 11.769, "b": 5.859, "c": 8.673, "beta": 111.3}, "sites": [["N", "4e", 0.3674, 0.2148, 0.9547], ["H", "4e", 0.0701, 0.6691, 0.1866], ["H", "4e", 0.1854, 0.7175, 0.1335], ["H", "4e", 0.2597, 0.1823, 0.7033], ["H", "4e", 0.2758, 0.0359, 0.2805], ["H", "4e", 0.3523, 0.0595, 1.0005], ["H", "4e", 0.3854, 0.1634, 0.5471], ["H", "4e", 0.4446, 0.205, 0.9247], ["Ni", "2a", 0, 0, 0], ["C", "4e", 0.1421, 0.2545, 0.8328], ["C", "4e", 0.262, 0.2127, 0.308], ["O", "4e", 0.0485, 0.1534, 0.2312], ["O", "4e", 0.0969, 0.7091, 0.0952], ["O", "4e", 0.1453, 0.1296, 0.9523], ["Br", "4e", 0.389, 0.7006, 0.158]], "relaxed_in": "r²SCAN+U+rVV10 (U = 2.4 eV on Ni)", "before_relaxation": {"source": "a measured one from the Crystallography Open Database", "space_group": "P2_1/c", "cell": {"a": 11.805, "b": 6.021, "c": 8.749, "beta": 111.63}, "sites": [["N", "4e", 0.3666, 0.2119, 0.9552], ["H", "4e", 0.083, 0.703, 0.191], ["H", "4e", 0.17, 0.719, 0.125], ["H", "4e", 0.261, 0.198, 0.719], ["H", "4e", 0.273, 0.073, 0.294], ["H", "4e", 0.353, 0.086, 0.992], ["H", "4e", 0.382, 0.189, 0.535], ["H", "4e", 0.435, 0.213, 0.925], ["Ni", "2a", 0, 0, 0], ["C", "4e", 0.1412, 0.2469, 0.8287], ["C", "4e", 0.2619, 0.2137, 0.3107], ["O", "4e", 0.0478, 0.1705, 0.2227], ["O", "4e", 0.1026, 0.732, 0.11], ["O", "4e", 0.1435, 0.127, 0.9473], ["Br", "4e", 0.3896, 0.6991, 0.1524]]}}, "values": {"formation_energy_eV_per_atom": -0.759, "energy_above_hull_meV_per_atom": 84, "band_gap_eV": 4.63, "gap_is_direct": false, "least_direct_gap_eV": 4.9, "density_g_per_cm3": 2.41, "volume_Å3_per_atom": 9.61, "magnetic_order": "ferromagnetic", "kind_of_order_is_decided_in_this_method": false, "net_moment_μB_per_formula_unit": 2.0, "covalent_groups_of_non_metals_per_formula_unit": {"C2H5NO2": 2, "H2O": 2}, "dimensions_of_bonding": 2, "is_polar": false, "nearest_neighbours_Å": {"H–O": 0.97, "N–H": 1.03, "H–C": 1.09, "C–O": 1.25, "Ni–O": 2.05, "H–Br": 2.33}, "neighbours": {"N": "3 H (2 at 1.03 and 1 at 1.04 Å) and 1 C at 1.48 Å", "H1": "1 O at 0.98 Å, facing 1 O at 1.79 Å (O–H···O 149°)", "H2": "1 O at 0.97 Å, facing 1 Br at 2.33 Å (O–H···Br 165°)", "H3 and H4": "1 C at 1.09 Å", "H5, H6 and H7": "1 N at 1.03 to 1.04 Å, facing 1 Br at 2.33 to 2.46 Å (N–H···Br 156 to 163°)", "Ni": "6 O (4 at 2.05 and 2 at 2.08 Å) [NiO₆ octahedron, angles 86 to 94°]", "C1": "2 O at 1.25 and 1.26 Å (126° apart) and 1 C at 1.51 Å", "C2": "2 H at 1.09 Å (108° apart), 1 N at 1.48 Å and 1 C at 1.51 Å (N–C–C 112°)", "O1 and O3": "1 C at 1.25 to 1.26 Å and 1 Ni at 2.05 to 2.08 Å (C–O–Ni 127 to 137°)", "O2": "2 H at 0.97 and 0.98 Å (111° apart) and 1 Ni at 2.05 Å", "Br": "3 H (2 at 2.33 and 1 at 2.38 Å)"}, "lowest_mixture_of_other_formulas": [{"formula": "NH4Br", "space_group": "P-43m", "share_of_atoms": 0.414, "formation_energy_eV_per_atom": -0.6, "structure_is_from": "the Materials Project"}, {"formula": "H2O", "space_group": "R-3", "share_of_atoms": 0.31, "formation_energy_eV_per_atom": -1.085, "structure_is_from": "the Materials Project"}, {"formula": "NiCO3", "space_group": "R-3c", "share_of_atoms": 0.172, "formation_energy_eV_per_atom": -1.495, "structure_is_from": "the Materials Project"}, {"formula": "C", "share_of_atoms": 0.103}], "energy_above_that_mixture_meV_per_atom": 84}, "measured": ["Measured at an unlisted temperature: a = 11.805 Å, b = 6.021 Å, c = 8.749 Å and β = 111.63° (Acta Crystallographica C, 2005; COD 2015032). The relaxed volume is 3.6% smaller. In the measured cell, the relaxed fractional coordinates put every atom but H within 0.19 Å of its measured place, and every H within 0.26 Å. A measured place of H is often rough, above all where it was found with X-rays, which hardly see H and put it too near the atom that it is bonded to.", "Measured: volume 9.97 Å³/atom (293 K, diffraction)."], "notes_on_the_results": {"notes": ["DFT reaches this structure both by itself and after a learned potential has taken the relaxation's first steps. No distortion of lower symmetry was looked for, except any that an order of spins or orbitals brings, so the crystal may be unstable against one.", "The lowest orders that were compared lie within 1 meV per magnetic atom of each other, so in this method the crystal would order only below about 10 K, if at all, unless other pairs of spins couple more strongly.", "The strongest bonds, judged by their lengths, form layers and single Br atoms, and the shortest contact between those is H–Br at 2.33 Å. Between atoms other than H it is O–Br at 3.28 Å.", "The formation energy is relative to N₂ molecules, H₂ molecules, Ni's fitted energy, graphite, O₂'s fitted energy and solid Br₂.", "The relaxed crystal is itself among the listed phases, and the Materials Project or the COD lists a sample in its space group.", "The magnetic order is undecided, since the lowest states are too close to rank with confidence.", "Occupations of the d shells' natural orbitals, out of 1 for each spin, with U = 2.4 eV on Ni: Ni, majority 1.00 × 5 and minority 1.00 × 2, 0.99, 0.13, 0.12.", "The band gap runs from the top of the valence bands at the zone-boundary point k = (0.5, 0, 0) in the majority spin to the bottom of the conduction bands at a point near k = (0.58, 0, −0.25) in the other. At their nearest, the two edges' k-points lie 0.18 Å⁻¹ apart. The least direct gap within one spin lies at a point near k = (0.5, 0.34, −0.02). Here k is in the reciprocal axes of the conventional cell."]}, "run_times": {"relaxation_and_ground_state": ["The learned potential PET-OMat, first guess at the structure, which DFT may not use (58 atoms): 14 s on 4 vCPUs (Intel Xeon).", "r²SCAN+U+rVV10 single point, 11 runs: from 8 s (58 atoms, 12 k-points, light settings) to 23 s (58 atoms, 12 k-points, spin-polarised, light settings) on 16 vCPUs, summing to 2.6 min.", "r²SCAN+U+rVV10 relaxation, 4 runs (spin-polarised): from 29 s (58 atoms, 12 k-points, 8 steps) to 55 s (58 atoms, 24 k-points, 11 steps) on 16 vCPUs (AMD EPYC), summing to 2.9 min.", "r²SCAN+U+rVV10 single point with band energies, 3 runs (58 atoms, 80 k-points, spin-polarised): from 30 s (bands at 26 k-points) to 56 s (bands at 55 k-points) on 16 vCPUs (AMD EPYC), summing to 2.1 min.", "Together these used 2.0 vCPU-hours."]}}